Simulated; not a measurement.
{"formula": "K3Sr2PaO6", "space_group": "C2/m", "property": "Bader charges", "method": {"name": "r²SCAN, with Bader's analysis of the density", "program": "our DFT code", "known_error": "In our tests on over 100 crystals, our DFT code's and VASP's mean charges of an element differed by 0.01 e in the median, and by about 0.3 e at most, in perchlorates, where our DFT code's match a calculation with all the electrons."}, "notes": ["A Bader charge is not an oxidation state: in a salt it's usually smaller, and in an alloy it also counts how the atoms share the space.", "Our own script averages the atoms' charges, and gives any maximum of the density on a bond between two like atoms of a non-metal or metalloid to those atoms.", "The values leave out spin–orbit coupling.", "The remaining notes are on the crystal's structure and ground state.", "Few compounds of Pa have been made, so a missing competing phase is likelier than usual.", "Where empty 5f levels set the gap, that in r²SCAN can be far narrower than a hybrid functional's, and we haven't tested it against measurement.", "With spin–orbit coupling a gap in r²SCAN is usually too narrow, so it needn't be nearer the real one than the gap without."], "values": {"mean_charges_e": {"K": 0.81, "Sr": 1.56, "Pa": 2.83, "O": -1.4}, "mean_basin_volumes_Å3": {"K": 19.9, "Sr": 17.3, "Pa": 16.1, "O": 17.3}}, "structure": {"cell": {"a": 6.317, "b": 10.929, "c": 6.547, "beta": 108.88}, "sites": [["K", "2a", 0, 0, 0], ["K", "4g", 0, 0.3315, 0], ["Sr", "4h", 0, 0.1666, 0.5], ["Pa", "2d", 0, 0.5, 0.5], ["O", "4i", 0.271, 0, 0.6928], ["O", "8j", 0.2121, 0.3527, 0.6945]], "relaxed_in": "r²SCAN", "starting_structure": "a calculated one from the Alexandria database"}, "ground_state": {"method": "r²SCAN", "program": "our DFT code", "energy_above_hull_meV_per_atom": 0, "magnetic_order": "none"}, "run_times": {"this_property": ["Our DFT code, r²SCAN single point with Bader charges (12 atoms, 192 k-points): 15 s on 4 vCPUs (AMD EPYC)."]}}